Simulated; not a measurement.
{"formula": "Sr2GaSbS5", "space_group": "Cmc2_1", "property": "orbital make-up of the electronic states", "method": {"name": "r²SCAN, with Löwdin's projections of the states", "program": "our DFT code", "known_error": "In our tests on 61 crystals, our DFT code and VASP agreed within 0.05 eV on a centre and 1 point on a share nine times in ten, but another choice of orbitals often changes a share by 10 to 60% of itself, and typically moves a centre by 0.1 eV, or by 0.3 for an early metal's d and 0.7 for a metal's p."}, "notes": ["Our DFT code projects the states on free atoms' orbitals, made orthogonal by Löwdin's method, and our own script averages over energy, so counts and shares are approximate.", "A shell's centre is the mean energy of the middle 80% of its filled states, over all its element's atoms, and its marks are the means around their 10% and 90% points. Its count includes its share of the bonds, so a formally empty shell has one too.", "Energies are from the valence-band top, and states are counted down to −17 eV. A shell may have gaps between its marks, so its centre is a mean and needn't be a level. Weight in a distant band can pull a mark far out, and the centre too.", "The shares of the highest filled and the lowest empty state are means over any states that are degenerate with them. Those within 0.3 eV can differ, since a flatter band nearby can outweigh that state.", "The rest of the states lies in shells that aren't named, such as most elements' outer s, or in no orbital, as between the atoms. Most metals' empty p shells aren't projected on, so their neighbours' counts and shares take in part of that weight.", "The empty d shell of Sr is projected on for the shares, and not for the counts.", "The d shell of Sr is wide enough to take in part of the neighbours' states, so its weight in the filled states can be too high.", "These states are calculated without spin–orbit coupling, which would split Sb 5p.", "The remaining notes are on the crystal's structure and ground state.", "The gap in r²SCAN is typically 20 to 30% too narrow, by our tests."], "values": {"filled_shells": {"Ga 4s": {"electrons_per_atom": 1.0, "centre_eV": -7.87, "lower_mark_eV": -13.4, "upper_mark_eV": -5.1}, "Ga 4p": {"electrons_per_atom": 1.7, "centre_eV": null, "lower_mark_eV": null, "upper_mark_eV": -2.4}, "Sb 5s": {"electrons_per_atom": 1.9, "centre_eV": -7.92, "lower_mark_eV": -13.3, "upper_mark_eV": -0.5}, "Sb 5p": {"electrons_per_atom": 2.3, "centre_eV": null, "lower_mark_eV": null, "upper_mark_eV": -2.1}, "S 3p": {"electrons_per_atom": 4.9, "centre_eV": -2.45, "lower_mark_eV": -4.8, "upper_mark_eV": -1.1}}, "shares_within_0.3_eV_of_the_valence_band_top_percent": {"S 3p": 71, "Sb 5s": 16, "Sb 5p": 5, "Sr 4d": 4, "Ga 4p": 1, "Ga 4s": 1, "the rest": 3}, "shares_within_0.3_eV_of_the_conduction_band_bottom_percent": {"Ga 4s": 22, "Sb 5p": 21, "S 3p": 17, "Ga 4p": 16, "Sr 4d": 6, "the rest": 18}, "shares_of_the_highest_filled_state_percent": {"S 3p": 70, "Sb 5s": 17, "Sb 5p": 6, "Sr 4d": 3, "Ga 4p": 1, "the rest": 2}, "shares_of_the_lowest_empty_state_percent": {"Ga 4s": 32, "Ga 4p": 19, "S 3p": 14, "Sb 5p": 10, "Sr 4d": 5, "the rest": 20}}, "structure": {"cell": {"a": 3.949, "b": 17.59, "c": 12.548}, "sites": [["Sr", "4a", 0, 0.1132, 0], ["Sr", "4a", 0, 0.1268, 0.3528], ["Ga", "4a", 0, 0.452, 0.2653], ["Sb", "4a", 0, 0.202, 0.6461], ["S", "4a", 0, 0.0153, 0.6749], ["S", "4a", 0, 0.2858, 0.0006], ["S", "4a", 0, 0.3249, 0.3078], ["S", "4a", 0, 0.3405, 0.6745], ["S", "4a", 0, 0.4917, 0.9253]], "relaxed_in": "r²SCAN", "starting_structure": "a calculated one from the Alexandria database"}, "ground_state": {"method": "r²SCAN", "program": "our DFT code", "energy_above_hull_meV_per_atom": 31, "magnetic_order": "none"}, "notes_on_the_results": {"notes": ["Part of Ga 4p lies far down, among the s bands, which pull its lower mark down to −12.7 eV, and can pull its centre too, which comes out at −6.52 eV, so neither is given as a value.", "Part of Sb 5p lies far down, among the s bands, which pull its lower mark down to −12.2 eV, and can pull its centre too, which comes out at −4.63 eV, so neither is given as a value."]}, "run_times": {"this_property": ["Our DFT code, r²SCAN single point with density of states, 2 runs (18 atoms, 147 k-points, 1,125-point k-mesh for the density of states): 92 s to 1.9 min each on 16 vCPUs (AMD EPYC).", "Of these, the runs added for the analysis of the shells (methods run: r²SCAN) used 25 vCPU-minutes.", "Of these, the runs added for the analysis of the band edges (methods run: r²SCAN) used 31 vCPU-minutes.", "A calculation may also rest on runs that weren't added for it."]}}